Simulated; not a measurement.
{"fragment": "Ni(Me-amd)2", "formula": "NiC8H18N4", "covered_by": "Al*, 20 in the cell, or 12.2 a nm²", "abbreviations": {"Me-amd": "N,N'-dimethylacetamidinate, C4H9N2"}, "face": "NiAl(110)", "about": "Part of a network of reactions for the thermal atomic layer deposition of NiAl on itself. The slab was cut from the crystal at rev-vdW-DF2's lattice (a = 2.881 Å), and is 6.2 Å thick, with its lowest 50% of atoms held and Al and Ni outermost. In rev-vdW-DF2 it had the lowest surface energy of 8 endings of 5 low-index faces that aren't polar, each in its smallest cell, at chemical potentials midway between those of the film's equilibria with its two neighbouring solids. In rev-vdW-DF2's tests of this slab with Cl, CO and an adatom, a finer k-mesh than the energies' moved an energy of adsorption by up to 0.02 eV (1.2%), a wider cell (where the site was the same) by 0.01 eV (1.1%), and more held layers by 0.04 eV (2.9%), where the percentages are of those energies' mean size.", "method": "Plane-wave PAW DFT in our DFT code. rev-vdW-DF2 made the structures and vibrations, from starts that learned potentials proposed, and r²SCAN+rVV10, optB88-vdW and RPBE are single points on those structures. optB88-vdW is close kin to rev-vdW-DF2, so their agreement shows little. RPBE has no dispersion, so it binds large fragments too weakly, to the slab and to each other. A star marks what is adsorbed. Energies are electronic, with no zero-point energy unless they say so. PET-MAD ran with D3 dispersion. The slab is Al56Ni56, with its lowest 56 atoms held, in a cell of 1.64 nm² by 27.5 Å, with a dipole correction. Its k-mesh is 2×2 shifted for structures and 3×3 for energies, which are extrapolated from a Gaussian smearing of 0.2 eV. Each energy had a search for lower electronic states. rev-vdW-DF2's also tested for a magnet, and the other methods have spin only where it found one. In a bond or a structure the slab's atoms are marked (s) and the layer's (l), and z is from the slab's highest atom under the layer alone. Atoms count as bonded within 1.22 times the sum of their covalent radii plus 0.1 Å, and hollows of different stacking aren't told apart. Wavenumbers are with the slab held still, so by the reduced mass the stretch of a bond to one of its atoms is too low, by up to about half where that atom is much the lighter. The layer is held still too, so the stretch of a heavy atom's bond to one of its light atoms can be several times too low. The layer serves as the surface. Its atoms stay near their places in the lowest arrangement found in which all touch the slab, and none of the slab's moves by over about 1.8 Å. Each energy is taken against that layer alone. Whatever the equation names is added to the whole layer. Whether such a layer would form, or last at a process's temperature, isn't tested here.", "the_layer_alone_in_rev-vdW-DF2": {"copies_by_their_bonds": {"Al to 1 Al and 2 Ni": 10, "Al to 2 Al and 1 Ni": 6, "Al to 2 Al and 2 Ni": 4}, "contacts_of_bonding_length_between_copies": {"Al–Al": 47}}, "known_errors": ["Against 9 binding energies of H, O and small molecules on Ru, Rh and Ir, derived from measurements, the mean absolute error was 0.33 eV (29% of the mean size) in rev-vdW-DF2, 0.49 (43%) in r²SCAN+rVV10, 0.33 (29%) in optB88-vdW and 0.29 (25%) in RPBE. In rev-vdW-DF2, all of them were too strong. RPBE's error is mostly that of NH₃ and two alkanes, which it binds too weakly or not at all. In rev-vdW-DF2, 7 differences between them of over 0.2 eV (0.61 on average) were 25% off, and 100% had the right sign. So rev-vdW-DF2 missed our pass mark (0.2 eV and 25%, with differences under 50% off and 85% right in sign). Trends between faces are barely tested. No measured case had a halogen, a precursor or a large ligand, or was on Mo or a compound.", "In all 26 whole reactions that were checked against tabulated enthalpies (of metal halides, carbonyls and RuO₄), all four methods put the way from the gaseous precursor to the film too far uphill, by a mean 1.6 to 1.9 eV a molecule (47% to 57% of the mean size). Their spread doesn't show this error, and how it's shared among the steps is unknown.", "That check is of clean faces. Among spectators only two values were checked, water's binding among O on Ru and CO's barrier to burning among O on Rh (with 0.44 of a layer, against the measured 0.5), and the mean absolute error was 0.18 eV (20% of the mean size) in rev-vdW-DF2, 0.33 (37%) in r²SCAN+rVV10, 0.18 (21%) in optB88-vdW and 0.27 (30%) in RPBE. These are too few for a pass.", "A lower arrangement may exist. A fragment that is no step's reactant has seldom had such a start.", "Of 161 random states and tops on covered faces, a search twice as long from another seed found one lower by over 0.1 eV for 29 (18%), by 1.12 eV at most, and only a higher one for 25. It found one for 1 of the 2 that had none.", "In 14 random cases with no spin in the narrower cells, VASP's r²SCAN+rVV10 gave the saddles' heights over their two ends within 0.008 eV of this program's on average (1.0% of their mean size), and 0.04 eV at worst."], "search": "The learned potential PET-MAD relaxed 112 starts, and then 96 changes to the lowest. The starts brought the free molecule down onto the layer, and as that could bond its centre to the surface, 72 more were docked. Another learned potential relaxed the lowest again, with more starts. DFT relaxed 5 of the proposed structures. The given state is from one that was taken from the path of a step.", "reaction": "Ni(Me-amd)2(g) → Ni(Me-amd)2*", "its_energy_eV": {"covered": {"rev-vdW-DF2": -4.8, "r²SCAN+rVV10": -4.93, "optB88-vdW": -5.0, "RPBE": -2.75, "range": "2.25 eV, 51% of their mean size (0.20 eV without RPBE)", "signs": "agree"}, "clean": {"rev-vdW-DF2": -3.33, "r²SCAN+rVV10": -3.45, "optB88-vdW": -3.51, "RPBE": -0.98}}, "rise_from_the_clean_face_eV": {"rev-vdW-DF2": -1.47, "r²SCAN+rVV10": -1.48, "optB88-vdW": -1.49, "RPBE": -1.77, "range": "0.30 eV, 19% of their mean size (0.02 eV without RPBE)", "signs": "agree"}, "in_rev-vdW-DF2": {"bonded": "Ni to 4 Al; N to 2 Al; N to 1 Al", "bonded_on_the_clean_face": "Ni to 2 Al and 2 Ni; N to 1 Al (×4)", "bonds_to_the_slab_Å": {"Ni1–Al(l)": [2.31, 2.36, 2.44, 2.6], "N6–Al(l)": [2.0, 2.07], "N27–Al(l)": [1.92]}, "own_bonds_Å": {"C2–N6": 1.49, "N6–C7": 1.43, "C7–C8": 1.5, "Ni1–N12": 1.98, "C7–N12": 1.3, "N12–C13": 1.47, "Ni1–N21": 2.01, "C17–N21": 1.46, "N21–C22": 1.32, "C22–C23": 1.51, "C22–N27": 1.36, "N27–C28": 1.46}, "bader_charge_e": -2.8, "bader_charges_e": {"Ni1": -1.16, "C2": 0.26, "N6": -1.49, "C7": 0.94, "C8": 0.01, "N12": -1.11, "C13": 0.32, "C17": 0.33, "N21": -1.13, "C22": 1.01, "C23": 0.01, "N27": -1.37, "C28": 0.33}, "work_function_eV": {"the_layer_alone": 4.48, "with_it": 3.27}, "structure_Å": "Ni1 0.00 0.00 3.54; C2 -1.94 -3.57 3.62; H3 -1.75 -4.18 2.72; H4 -2.78 -4.04 4.17; H5 -1.03 -3.58 4.24; N6 -2.27 -2.18 3.20; C7 -2.48 -1.37 4.35; C8 -3.69 -1.64 5.21; H9 -4.29 -2.46 4.80; H10 -4.33 -0.74 5.26; H11 -3.39 -1.89 6.24; N12 -1.62 -0.44 4.60; C13 -1.88 0.43 5.76; H14 -2.84 0.96 5.63; H15 -1.09 1.18 5.83; H16 -1.92 -0.15 6.69; C17 1.53 1.60 5.55; H18 2.57 1.94 5.44; H19 1.25 1.69 6.62; H20 0.90 2.29 4.98; N21 1.32 0.25 5.04; C22 2.03 -0.76 5.51; C23 2.95 -0.61 6.70; H24 2.72 -1.36 7.47; H25 2.89 0.38 7.15; H26 3.99 -0.79 6.38; N27 1.97 -1.96 4.89; C28 2.61 -3.12 5.50; H29 3.71 -3.01 5.57; H30 2.42 -4.00 4.88; H31 2.22 -3.33 6.51; Al(l) 1.59 -1.99 3.01; Al(l) -0.92 -1.32 1.89; Al(l) 1.49 0.60 1.82; Al(l) -1.02 1.77 2.21; Al(l) -3.74 -2.21 1.85"}, "doubts": ["Some of these results are doubtful; see the notes after them."], "notes_on_the_results": {"doubts": ["Ni(Me-amd)2* moves an atom of the slab or the layer by 0.79 Å, so it doesn't simply lie on the face as that was cut.", "In rev-vdW-DF2 1 of 5 starts of Ni(Me-amd)2* didn't stay as they were. The lowest of those became Ni* + 2 Me-amd*, 0.92 eV below the given state, which may be short-lived."]}, "run_times": ["a search for a fragment's layers with the learned potential PET-MAD (146 atoms): 3,855 s on 16 vCPUs (AMD EPYC).", "anneals by molecular dynamics, and relaxations with a learned potential, and not DFT (132 atoms): 59 s on one shared H100.", "relaxations with a learned potential, and not DFT, 2 runs (132 to 163 atoms): 1 to 83 s each on one shared H100.", "rev-vdW-DF2 relaxation of a slab in our DFT code, 10 runs (132 to 163 atoms): 71 to 1,408 s each on 16 vCPUs (AMD EPYC, Intel Xeon).", "rev-vdW-DF2 single point on a slab in our DFT code, with a search for lower electronic states, 5 runs (132 to 163 atoms): 49 to 819 s each on 16 vCPUs (AMD EPYC, Intel Xeon).", "a search for a fragment's poses with the learned potential PET-MAD (163 atoms): 2,979 s on 16 vCPUs (AMD EPYC).", "r²SCAN+rVV10 single point on a slab in our DFT code, with a search for lower electronic states, 2 runs (132 to 163 atoms): 305 to 943 s each on 16 vCPUs (AMD EPYC, Intel Xeon).", "optB88-vdW single point on a slab in our DFT code, with a search for lower electronic states, 2 runs (132 to 163 atoms): 141 to 204 s each on 16 vCPUs (Intel Xeon).", "RPBE single point on a slab in our DFT code, with a search for lower electronic states, 2 runs (132 to 163 atoms): 85 to 125 s each on 16 vCPUs (AMD EPYC, Intel Xeon).", "rev-vdW-DF2 force constants of an adsorbate by finite differences in our DFT code, 6 runs (163 atoms): 872 to 3,410 s each on 16 vCPUs (AMD EPYC, Intel Xeon)."]}